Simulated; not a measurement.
{"title": "Si₂H₆(g) → SiH₃* + SiH₃*, at two neighbouring top atoms (bare Si and bare Si) on otherwise H-covered 4H-SiC(0001)", "sort": "dissociative adsorption", "process": "epitaxy on 4H-SiC from the vapour, or its doping, pretreatment or contamination", "equation": "Si₂H₆(g) → SiH₃* + SiH₃*", "surface": "H-covered 4H-SiC(0001): the face that ends in Si. Each dangling bond bears H, except at the reacting site. The site is two neighbouring top atoms (Si and Si), which are bare. What it costs to uncover a site isn't counted. In the equation, * marks a group on the surface.", "molecules": ["disilane"], "series": [{"series": "dissociative adsorption, as the reaction changes (crystal: 4H-SiC; face: (0001); cover of the other sites: H; at two neighbouring top atoms (bare Si and bare Si))", "what_changes": "the reaction", "here": "Si₂H₆(g) → SiH₃* + SiH₃*"}, {"series": "dissociative adsorption, as the face changes (reaction: Si₂H₆(g) → SiH₃* + SiH₃*; crystal: 4H-SiC; cover of the other sites: H)", "what_changes": "the face", "here": "(0001), at two neighbouring top atoms (bare Si and bare Si)"}], "method": {"slab": "The slab has 8 atomic layers, and was built at the bulk's r²SCAN+rVV10 lattice constants. Its lowest two layers are held, as is the underside's ending of H. The top's reconstruction and cover were chosen, and weren't tested against others. For this record DFT relaxed all but the 36 held atoms of the slab's 118 (Si₄₈C₄₈H₂₂), in a periodic cell of 10.65 by 10.65 Å at 120° (0.98 nm²) that is 25 Å high.", "dft": "Plane-wave PAW DFT in our DFT code, with a cutoff of 510 eV (around which the plane waves fade out), a 2×2 mesh of k-points shifted from Γ by 0.5 and 0.5 of a step, Gaussian smearing of 0.02 eV and a dipole correction. Each gas is one molecule in a box, at the same cutoff. Structures were converged on r²SCAN+rVV10's own forces, to 0.03 eV/Å unless a doubt says otherwise, by our optimiser, in which a learned potential only chooses the next point. Each energy is then a single point with a search for lower electronic states, magnetic ones included. The values in HSE06-D3(BJ), rev-vdW-DF2, RPBE and ωB97M-V are such single points on r²SCAN+rVV10's structures, and not those methods' own minima or saddles. RPBE has no dispersion term, so can put a state that dispersion binds, as it does a large adsorbed molecule, far too high.", "search": "Paths were searched with the potential PET-MAD (PET-MAD-S 1.6, learned from r²SCAN without spin), with D3(BJ) added. From 2 choices of reacting atoms it relaxed 297 poses with the bonds half made, tried to climb from 16 of them to saddles, and drove the bonds from 78 other starts, and found 2 paths, repeats included. 2 of the lowest paths were then tried in DFT. A path, or another reaction altogether, may exist.", "zero_point_terms": "They are harmonic, from the vibrations of 20 atoms at and around the reacting bonds, with all the others held. Each is for r²SCAN+rVV10's own states, and needn't suit a method whose value is between others.", "warnings": "The optimiser's points go through the program's interface for dynamics, which can warn of a trajectory's energy whenever the search jumps to an unrelated structure. A real change of electronic state at a given structure shows against its single point, and is then listed as a doubt."}, "known_errors": ["This sort of step missed our check against measurements. Against 3 measured activation energies of hydrides' and HCl's sticking on Si(001) and Ge(001), with zero-point terms added and the lowest of our mechanisms for each, r²SCAN+rVV10 was off by 0.33 eV on average (98% of their mean size), and too low in each. On the same structures the error was 0.26 eV (77%) in HSE06-D3(BJ), 0.21 eV (62%) in rev-vdW-DF2, 0.19 eV (57%) in RPBE. An apparent activation energy of sticking is only a rough measure of the saddle's energy from the gas.", "In 94 random steps of this kind, a second search with two to four times the tries found a path more than 0.1 eV lower, or one with no barrier, in 6, where barriers averaged 1.0 eV. Six slower ones hadn't ended, and neither search can find a mechanism that wasn't among its routes.", "On our structures, mostly of non-metals, VASP's single points repeated 133 of r²SCAN+rVV10's barriers to 0.008 eV on average (1% of their mean size), and 159 reaction energies to 0.012 eV (1%). A finer k-mesh moved such values by under 0.01 eV on average (under 1%), and by 0.17 eV at most.", "Energies are electronic ones, extrapolated to no smearing, with no zero-point, thermal or entropy terms and no spin–orbit coupling. They hold for this slab and coverage, and the slab's size wasn't varied for this case."], "doubts": ["Some of these results are doubtful; see the notes after them."], "reacting_bonds": {"where_the_product's_search_began": "SiH₃ goes to a surface Si atom and SiH₃ to the other", "bonds_to_form": ["Si119–Si5", "Si120–Si1"], "bonds_to_break": ["Si119–Si120"]}, "outcome": "No path for this step was found, so the barrier is unknown. One search ended thus: “It reacted in another way first.” The product is the lowest that a separate search with the potential found, relaxed by DFT.", "values": [{"quantity": "barrier", "definition": "No path was found.", "eV": null}, {"quantity": "reaction energy", "definition": "The energy of the surface after the step less that of the reactants apart. It's negative where the step releases energy.", "eV": {"r²SCAN+rVV10": -2.79, "HSE06-D3(BJ)": -3.32, "rev-vdW-DF2": -2.84, "RPBE": -1.76, "ωB97M-V": -3.36}, "agreement": "The slab's 4 methods with dispersion agree on the sign, and span 0.57 eV, or 20% of r²SCAN+rVV10's value. RPBE, without dispersion, has the same sign as r²SCAN+rVV10.", "zero_point_term_to_add_eV": {"r²SCAN+rVV10": 0.1}}], "states": {"about": "All of these are r²SCAN+rVV10's, unless a key names another method. An atom's number is its place in the cell, and a bonded neighbour is any atom within about 1.3 times the sum of the covalent radii, which at a saddle can be a mere contact. Energies count from the surface before the step, with any arriving gas far away. Stiff vibrations are the harmonic ones above 1300 cm⁻¹, of the atoms around the reacting bonds alone. Bader's charges are left out where their basins were doubtful, and on a slab with covalent bonds between like atoms, where their signs can mislead. Löwdin's are on another scale, and are too positive by the electrons that their orbitals miss, as their mean shows. Atoms' moments are Hirshfeld's. A slab's gap and edges are those of the whole thin slab at its k-points, surface states and underside included, so they aren't the material's own. Those points omit Γ, so they can overstate even the slab's gap, and serve only to compare states. Where a molecule has no bound empty level, its LUMO is a state of its box. The dipole is the whole cell's, and is positive where its positive end is on top.", "in_order": [{"state": "the surface before the step", "is": "a minimum", "bonded_neighbours_Å": {"Si1": "C23 1.88, C15 1.88, C13 1.88", "Si5": "C19 1.88, C15 1.88, C18 1.88"}, "loewdin_charges_e": {"Si1": 0.81, "Si5": 0.81, "mean of all atoms": 0.04}, "moments_muB": {"cell": -2.0, "Si1": -0.61, "Si5": -0.61, "C15": -0.11}, "gap_eV": {"r²SCAN+rVV10": 1.67, "HSE06-D3(BJ)": 2.09}, "band_edges_from_the_vacuum_eV": {"r²SCAN+rVV10": {"highest_filled": -5.28, "lowest_empty": -3.61}, "HSE06-D3(BJ)": {"highest_filled": -5.52, "lowest_empty": -3.43}}, "dipole_e_Å": -1.01}, {"state": "the arriving gas", "is": "a molecule of Si₂H₆", "lengths_Å": {"Si119–Si120": 2.34}, "stiff_vibrations_per_cm": [2209, 2214, 2215, 2216, 2224, 2225], "bonded_neighbours_Å": {"Si119": "H124 1.48, H125 1.48, H126 1.48, Si120 2.34", "Si120": "H123 1.48, H122 1.48, H121 1.48, Si119 2.34"}, "loewdin_charges_e": {"Si119": 0.4, "Si120": 0.4, "mean of all atoms": 0.05}, "homo_lumo_gap_eV": {"r²SCAN+rVV10": 7.19, "HSE06-D3(BJ)": 7.45}}, {"state": "the surface after the step", "is": "a minimum", "energy_eV": -2.79, "lengths_Å": {"Si119–Si5": 2.4, "Si120–Si1": 2.4, "Si119–Si120": 3.54}, "stiff_vibrations_per_cm": [2227, 2231, 2240, 2242, 2249, 2250], "bonded_neighbours_Å": {"Si1": "C23 1.89, C13 1.89, C15 1.90, Si120 2.40", "Si5": "C19 1.89, C18 1.89, C15 1.90, Si119 2.40", "Si119": "H126 1.48, H124 1.48, H125 1.48, Si5 2.40", "Si120": "H123 1.48, H121 1.48, H122 1.48, Si1 2.40"}, "loewdin_charges_e": {"Si1": 0.82, "Si5": 0.81, "Si119": 0.33, "Si120": 0.33, "mean of all atoms": 0.04}, "gap_eV": {"r²SCAN+rVV10": 3.11, "HSE06-D3(BJ)": 3.72}, "band_edges_from_the_vacuum_eV": {"r²SCAN+rVV10": {"highest_filled": -6.15, "lowest_empty": -3.04}, "HSE06-D3(BJ)": {"highest_filled": -6.53, "lowest_empty": -2.81}}, "dipole_e_Å": -0.97}]}, "structures": {"about": "Positions in Å of the reacting groups and the atoms that hold them, with the vacuum along +z. The slab is periodic in its plane, so two bonded atoms may be printed a cell apart. The minima and saddles are r²SCAN+rVV10's.", "the surface before the step": "Si1 1.78 0.00 15.22; Si5 1.78 3.08 15.22; C13 3.56 0.00 14.63; C15 0.88 1.54 14.63; C18 3.56 3.07 14.63; C19 0.88 4.62 14.62; C23 0.88 -1.55 14.62", "the surface after the step": "Si1 1.78 -0.02 15.31; Si5 1.78 3.09 15.31; C13 3.55 0.00 14.64; C15 0.89 1.54 14.68; C18 3.55 3.08 14.64; C19 0.89 4.62 14.63; C23 0.89 -1.55 14.63; Si119 1.75 3.30 17.70; Si120 1.83 -0.23 17.70; H121 2.81 0.70 18.31; H122 0.49 -0.01 18.29; H123 2.27 -1.60 18.06; H124 0.78 2.35 18.30; H125 3.09 3.08 18.28; H126 1.30 4.66 18.08"}, "notes_on_the_results": {"doubts": ["One of the potential's lowest adsorbed complexes reacted as DFT relaxed it, by this step or another, so there may be a way with no barrier, or a deeper well before the saddle.", "The program warned of the electronic state or energy of the surface before the step (changed order)."]}, "run_times": ["relaxations with the learned potential PET-MAD and D3(BJ) (118 atoms): 30 s on 8 vCPUs (Intel Xeon).", "r²SCAN+rVV10 relaxation in our DFT code, with the learned potential PET-MAD choosing the steps, 8 runs (118 to 126 atoms): 115 to 1,051 s each on 16 vCPUs (AMD EPYC, Intel Xeon).", "r²SCAN+rVV10 single point in our DFT code, with a search for lower electronic states, 8 runs (118 to 126 atoms): 103 to 610 s each on 16 vCPUs (AMD EPYC, Intel Xeon).", "search for the step's paths with the learned potential PET-MAD and D3(BJ), 2 runs (126 atoms): 3,429 to 13,336 s each on 16 vCPUs (AMD EPYC, Intel Xeon).", "r²SCAN+rVV10 relaxation of a molecule in our DFT code, with the learned potential PET-MAD choosing the steps (8 atoms): 16 s on 8 vCPUs (AMD EPYC).", "r²SCAN+rVV10 single point of a molecule in our DFT code, with a search for lower electronic states (8 atoms): 25 s on 8 vCPUs (AMD EPYC).", "r²SCAN+rVV10 search for saddles and their ends in our DFT code, with the learned potential PET-MAD choosing the steps, 2 runs (126 atoms): 7,593 to 21,951 s each on 16 vCPUs (Intel Xeon).", "search for the lowest product with the learned potential PET-MAD and D3(BJ) (126 atoms): 205 s on 16 vCPUs (Intel Xeon).", "rev-vdW-DF2 single point of a molecule in our DFT code, with a search for lower electronic states (8 atoms): 11 s on 8 vCPUs (AMD EPYC).", "RPBE single point of a molecule in our DFT code, with a search for lower electronic states (8 atoms): 6 s on 8 vCPUs (AMD EPYC).", "HSE06-D3(BJ) single point of a molecule in our DFT code, with a search for lower electronic states (8 atoms): 13 s on 8 vCPUs (AMD EPYC).", "ωB97M-V single point of a molecule in our DFT code, with a search for lower electronic states (8 atoms): 54 s on 8 vCPUs (AMD EPYC).", "rev-vdW-DF2 single point in our DFT code, with a search for lower electronic states, 2 runs (118 to 126 atoms): 92 to 144 s each on 16 vCPUs (AMD EPYC, Intel Xeon).", "RPBE single point in our DFT code, with a search for lower electronic states, 2 runs (118 to 126 atoms): 77 to 91 s each on 16 vCPUs (AMD EPYC, Intel Xeon).", "HSE06-D3(BJ) single point in our DFT code, with a search for lower electronic states (118 atoms): 13 s on one H200.", "ωB97M-V single point in our DFT code, with a search for lower electronic states (118 atoms): 35 s on one H200.", "HSE06-D3(BJ) single point in our DFT code, with a search for lower electronic states (126 atoms): 16 s on one H100.", "ωB97M-V single point in our DFT code, with a search for lower electronic states (126 atoms): 36 s on one H100.", "r²SCAN+rVV10 force constants by finite differences in our DFT code, 2 runs (118 to 126 atoms): 1,057 to 5,460 s each on 16 vCPUs (Intel Xeon, Intel Xeon 6975P-C).", "r²SCAN+rVV10 force constants by finite differences in our DFT code (8 atoms): 80 s on 8 vCPUs (AMD EPYC)."]}